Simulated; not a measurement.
{"formula": "BaSn2O3", "space_group": "C2/m", "property": "effective masses", "method": {"name": "r²SCAN+rVV10 without spin–orbit coupling or phonons, as the bare bands' conductivity masses, averaged over each edge's carriers at 300 K", "program": "The DFT code and BoltzTraP2 26.3.1"}, "notes": ["The layers lie in the ab plane.", "A carrier's mass is the harmonic mean over directions.", "The distance to the next band is the least at one k-point, among the states within 0.1 eV of the edge.", "Coordinates of k are in the reciprocal axes of the conventional cell."], "caution": "Some of these results are doubtful; see the notes after them.", "values": {"electron_mass_mₑ": 0.67, "electron_masses_by_direction_mₑ": {"along b": 0.33, "at 23° from the normal to the ab plane": 0.91, "at 10° from [10−1]": 2.9}, "electron_mass_within_layers_mₑ": 0.57, "electron_density_of_states_mass_mₑ": 1.4, "effective_density_of_conduction_states_at_300_K_per_cm3": 4.2e+19, "conduction_bottom_at": "near k = (0.67, 0, −0.33)", "distance_to_the_next_conduction_band_eV": 1.36, "hole_mass_mₑ": 0.86, "hole_masses_by_direction_mₑ": {"normal to the bc plane": 0.39, "along b": 1.4, "along c": 4.8}, "hole_mass_within_layers_mₑ": 0.62, "hole_density_of_states_mass_mₑ": 1.4, "effective_density_of_valence_states_at_300_K_per_cm3": 4e+19, "valence_top_at": "zone-boundary point k = (1, 0, −0.5)", "distance_to_the_next_valence_band_eV": 2.33}, "structure": {"cell": {"a": 10.426, "b": 5.824, "c": 7.889, "beta": 101.26}, "sites": [["Ba", "4i", 0.1813, 0, 0.1084], ["Sn", "4i", 0.1266, 0, 0.6527], ["Sn", "4i", 0.4455, 0, 0.6823], ["O", "4i", 0.3026, 0, 0.8373], ["O", "8j", 0.0616, 0.2419, 0.8102]], "relaxed_in": "r²SCAN+rVV10", "starting_structure": "a calculated one from the Open Quantum Materials Database"}, "ground_state": {"method": "r²SCAN+rVV10", "program": "dft", "energy_above_hull_meV_per_atom": 145, "magnetic_order": "none"}, "notes_on_the_results": {"notes": ["The gap of these bands, 0.36 eV, is well under HSE06's with spin–orbit coupling, 0.67, so their edges may be other states than the real ones, or have other shapes.", "The remaining notes are on the crystal's structure and ground state.", "The crystal's relaxation began in space group C2 with 12 atoms in the primitive cell, and ended within 0.03 Å of the higher symmetry of space group C2/m.", "Another structure of this formula, one from OQMD in space group C2/c, lies 33 meV per atom below the crystal.", "In r²SCAN+rVV10, a gap as narrow as this crystal's is often half the real one, or less."], "on_the_method": {"known_error": "These bands' gap is far from HSE06's, which our tests don't cover, and a light band's mass can then be off by a factor of two or more."}}, "run_times": {"this_property": ["r²SCAN+rVV10 single point with band energies, 5 runs (12 atoms, 108 k-points): from 13 s (bands at 69 k-points) to 28 s (bands at 320 k-points) on 16 vCPUs (AMD EPYC), summing to 99 s.", "r²SCAN+rVV10 single point with band energies (12 atoms, 108 k-points, bands at 1 k-point): 17 s on 4 vCPUs (AMD EPYC).", "BoltzTraP2, band interpolation and Boltzmann transport (12 atoms, 2 bands, 543 irreducible k-points): 5 s on 4 vCPUs (AMD EPYC).", "Together these used 28 vCPU-minutes."]}}